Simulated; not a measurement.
{"formula": "SrZn2GaSn", "space_group": "I4mm", "property": "Bader charges", "method": {"name": "r²SCAN, with Bader's analysis of the density", "program": "our DFT code", "known_error": "In our tests on over 100 crystals, our DFT code's and VASP's mean charges of an element differed by 0.01 e in the median, and by about 0.3 e at most, in perchlorates, where our DFT code's match a calculation with all the electrons."}, "notes": ["A Bader charge is not an oxidation state: in a salt it's usually smaller, and in an alloy it also counts how the atoms share the space.", "Our own script averages the atoms' charges, and gives any maximum of the density on a bond between two like atoms of a non-metal or metalloid to those atoms.", "Electrons between the atoms, as in an electride, count as an atom's unless the density has a maximum there.", "The values leave out spin–orbit coupling."], "values": {"mean_charges_e": {"Sr": 1.37, "Zn": -0.07, "Ga": -0.48, "Sn": -0.74}, "mean_basin_volumes_Å3": {"Sr": 19.7, "Zn": 18.8, "Ga": 22.4, "Sn": 31.1}}, "structure": {"cell": {"a": 4.424, "c": 11.321}, "sites": [["Sr", "2a", 0, 0, 0], ["Zn", "4b", 0, 0.5, 0.2323], ["Ga", "2a", 0, 0, 0.6155], ["Sn", "2a", 0, 0, 0.3756]], "relaxed_in": "r²SCAN", "starting_structure": "a calculated one from the Open Quantum Materials Database"}, "ground_state": {"method": "r²SCAN", "program": "our DFT code", "energy_above_hull_meV_per_atom": 11, "magnetic_order": "none"}, "run_times": {"this_property": ["Our DFT code, r²SCAN single point with Bader charges (5 atoms, 864 k-points): 20 s on 4 vCPUs (AMD EPYC)."]}}